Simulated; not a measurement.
{"material": "amorphous Ti₆₇Zr₂₀Ta₁₃ oxide", "nominal_atomic_percent": {"O": 67.37, "Ta": 4.24, "Ti": 21.86, "Zr": 6.53}, "how_its_cells_were_made": "The learned potential PET-MAD-S 1.6 cooled 6 melts of about 100 atoms (starting temperature 3000 to 3400 K) at 67 to 74 K/ps, with its pressure corrected to DFT's, to 45% of their starting temperature, and then to 300 K in a few ps. VASP, in r²SCAN+rVV10 without spin, then relaxed each glass's atoms and volume at 0 K. Springs kept the hot anions from pairing. So fast a quench leaves more disorder than a real glass has, and the composition may really crystallise or unmix.", "cell": "Number 6 of 6. One cell's values scatter about the glass's.", "atoms_in_the_cell": {"O": 69, "Ta": 6, "Ti": 21, "Zr": 6}, "structure": {"method": "A learned potential's quench, last relaxed in r²SCAN+rVV10 by our DFT code.", "cubic_cell_side_angstrom": 10.457, "positions_angstrom": {"O": [[2.21, 6.37, 2.67], [8.14, 5.81, 8.0], [10.01, 10.45, 2.24], [8.34, 0.9, 0.38], [4.13, 5.08, 1.2], [7.55, 3.37, 1.9], [4.45, 7.58, 1.79], [6.43, 7.45, 6.72], [1.08, 7.58, 7.43], [1.66, 1.53, 3.39], [6.48, 5.68, 0.69], [10.07, 10.06, 4.57], [6.61, 8.75, 3.53], [3.14, 1.65, 7.74], [8.84, 5.65, 0.17], [8.47, 5.6, 5.07], [0.98, 8.75, 10.45], [2.12, 10.11, 5.27], [0.97, 2.6, 8.4], [5.4, 5.77, 8.85], [0.01, 7.64, 2.27], [6.12, 3.51, 10.2], [3.28, 10.15, 9.86], [10.15, 4.97, 2.54], [8.79, 8.03, 9.79], [4.25, 3.98, 7.02], [5.51, 1.74, 6.84], [5.75, 5.53, 3.12], [10.14, 0.87, 6.78], [4.58, 7.49, 4.3], [1.79, 9.96, 7.85], [1.37, 2.96, 5.59], [5.24, 3.23, 3.63], [8.08, 6.48, 2.66], [9.33, 3.3, 6.85], [1.61, 5.01, 7.31], [2.47, 3.68, 2.64], [6.32, 7.91, 10.36], [10.45, 0.62, 9.41], [9.09, 8.57, 7.08], [4.32, 8.01, 9.12], [7.49, 0.75, 3.0], [7.7, 0.13, 5.46], [2.69, 6.87, 0.0], [3.47, 7.03, 6.95], [5.28, 1.21, 9.59], [2.37, 1.81, 0.31], [6.77, 3.76, 7.91], [4.48, 2.68, 1.42], [8.67, 7.96, 4.48], [10.25, 2.67, 1.62], [9.46, 2.28, 4.08], [0.76, 7.63, 4.96], [5.27, 9.94, 0.97], [3.92, 0.64, 2.6], [3.22, 5.4, 4.91], [3.63, 3.68, 9.41], [6.03, 5.17, 5.74], [8.96, 3.39, 9.65], [7.91, 1.32, 7.75], [4.81, 9.96, 7.54], [8.22, 8.85, 1.65], [0.56, 5.23, 4.8], [1.22, 4.55, 0.18], [4.82, 10.19, 4.98], [3.75, 2.12, 5.15], [7.02, 9.51, 8.49], [2.33, 9.14, 2.59], [7.29, 2.98, 5.46]], "Ta": [[1.85, 6.28, 6.0], [9.9, 6.52, 3.78], [5.4, 3.26, 5.56], [4.73, 6.65, 0.13], [5.37, 9.58, 9.49], [8.43, 9.64, 3.43]], "Ti": [[4.09, 0.96, 0.7], [8.03, 4.53, 6.53], [8.87, 1.68, 5.69], [7.86, 7.09, 0.91], [10.02, 4.27, 0.74], [6.66, 0.23, 6.96], [7.96, 7.76, 8.07], [1.89, 1.03, 9.04], [5.9, 4.05, 1.8], [5.08, 6.21, 7.12], [5.15, 2.91, 8.65], [2.82, 3.75, 0.57], [2.2, 3.27, 7.07], [3.57, 2.32, 3.27], [7.45, 4.62, 9.53], [9.55, 1.99, 8.46], [1.19, 10.31, 3.54], [8.57, 1.79, 1.9], [3.7, 0.34, 6.19], [1.73, 7.7, 1.57], [3.91, 6.08, 3.31]], "Zr": [[0.42, 9.34, 6.4], [2.27, 8.24, 8.92], [6.79, 6.83, 4.38], [0.62, 3.43, 3.68], [4.73, 9.23, 3.08], [9.6, 9.69, 0.29]]}}, "density": {"method": "The volume that VASP's r²SCAN+rVV10 gave after the learned potential's quench.", "known_error": "It was 4% from the measured density (root mean square) in 45 oxide glasses and dense films.", "g_per_cm3": 5.44}, "thermal_conductivity": {"method": "Calculated by the harmonic theory of Allen and Feldman, in r²SCAN+rVV10 without spin, by our plane-wave PAW DFT code. That relaxed the cell's atoms again at its volume, to 0.003 eV/Å, and found its force constants by perturbation theory, at 500 eV and Γ. They were interpolated to 4×4×4 wavevectors, with the long-ranged forces of the Born charges. A mode's diffusivity sums its couplings to the others by the heat flux, and we gave that sum's delta function a Gaussian's standard deviation of 1.2 meV, which is four spacings of the lower half of the modes. The modes have Bose–Einstein statistics, and the structure is frozen at every temperature. Anharmonicity, the long free paths of sound waves, any electrons' heat and a film's interfaces are left out.", "known_error": "It usually reads low, and it failed its check on films. For about 55 bulk oxide glasses at room temperature, it gave a median 0.8 of the measured value, and 0.65 to 1.1 for eight in ten. About a quarter of those were measured as diffusivities, which we multiplied by our own heat capacities. For 19 oxide and nitride films the median was 0.8 too, but that range was 0.5 to 1.6, and it predicted the changes between one laboratory's films no better than assuming none. In–Zn and In–Ga–Zn oxides read 0.45 to 0.75, and no oxide of Hf or Zr could be checked. Other temperatures are nearly unchecked, and the cold values can be much lower still, as Si₃N₄'s was at 100 K.", "at_300_k_w_per_m_k": 1.06, "along_x_y_and_z_at_300_k_w_per_m_k": [1.03, 1.08, 1.06], "by_temperature_w_per_m_k": {"100 K": 0.451, "150 K": 0.677, "200 K": 0.847, "250 K": 0.97, "300 K": 1.06, "400 K": 1.17, "500 K": 1.23, "600 K": 1.27}}, "dielectric_response": {"method": "Perturbation theory in r²SCAN+rVV10 by our DFT code, on a shifted 2×2×2 mesh, with the ions' part from the harmonic modes at Γ. One soft mode can dominate that part in a cell.", "known_error": "These weren't themselves checked against measurements. In 356 oxide cells both constants were a median 2% above those of a method in VASP, whose static constant erred by about 25% against measured oxides. That one was 1.6 to 1.8 times too high for five of nine films with much La or Zr, and only 0.4 to 0.6 of the four highest measured constants, those of Nb₂O₅, SrTa₂O₆, LaLuO₃ and a bismuth borate.", "electronic_dielectric_constant": 5.51, "static_dielectric_constant": 29.1, "mean_born_charges_e": {"O": -2.61, "Ta": 6.41, "Ti": 5.13, "Zr": 5.66}}, "run_times": ["r²SCAN+rVV10 relaxation, perturbation theory with a field and Allen–Feldman sums in our DFT code (102 atoms): 579 s on 16 vCPUs (AMD EPYC)."]}